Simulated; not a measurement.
{"formula": "SrBi2O6", "space_group": "P-31m", "property": "relaxed structure and ground state", "method": {"name": "optB86b-vdW", "program": "VASP 6.6.1", "in_general": "The crystal is relaxed with density functional theory in VASP, a plane-wave PAW code, using optB86b-vdW, a nonlocal van der Waals functional, with spin. DFT starts from a learned potential's guess (PET-MAD or PET-OMat) where that lies near the starting structure, and from the starting structure too where the guess goes far. A few collinear magnetic orders are tried wherever a moment survives, and the relaxation keeps the starting symmetry unless such an order lowers it. All this is at 0 K, for perfectly ordered crystals, without zero-point energy, spin–orbit coupling or a Hubbard U. VASP gives the energies, forces and stresses, and our own optimiser moves the atoms and the cell, with the stress corrected for the finite cutoff."}, "values": {"volume_Å3_per_atom": 16.17, "density_g_per_cm3": 6.86, "formation_energy_eV_per_atom": -1.494, "band_gap_eV": 1.17, "least_direct_gap_eV": 1.46, "magnetic_order": "none"}, "structure": {"cell": {"a": 5.617, "c": 5.326}, "sites": [["Sr", "1a", 0, 0, 0], ["Bi", "2d", "1/3", "2/3", 0.5], ["O", "6k", 0.3701, 0, 0.2779]], "relaxed_in": "optB86b-vdW", "starting_structure": "a measured one from the Crystallography Open Database", "before_relaxation": {"space_group": "P-31m", "cell": {"a": 5.541, "c": 5.34}, "sites": [["Sr", "1a", 0, 0, 0], ["Bi", "2d", "1/3", "2/3", 0.5], ["O", "6k", 0.3722, 0, 0.2764]]}}, "measured": ["Measured at an unlisted temperature: a = 5.541 Å and c = 5.340 Å (Kumada et al., Journal of Asian Ceramic Societies 2, 150, 2014; COD 1544910). The relaxed volume is 2.5% larger. In the measured cell, the relaxed fractional coordinates put every atom within 0.02 Å of its measured place."], "notes_on_the_results": {"notes": ["Relaxed SrBi₂O₆: space group P-31m, 9 atoms in the primitive cell, 16.17 Å³ per atom, 6.86 g/cm³", "Neighbours: Sr has 6 O at 2.55 Å [SrO₆ octahedron]. Bi has 6 O at 2.14 Å [BiO₆ octahedron, angles 81 to 95°]. O has 2 Bi at 2.14 Å (99° apart) and 1 Sr at 2.55 Å. The shortest Bi–Bi distance is 3.24 Å.", "Formation energy: −1.494 eV per atom, from fcc Sr (space group Fm-3m), rhombohedral Bi (space group R-3m) and O₂ molecules.", "Magnetism: no moments survive from a start with parallel spins.", "Band gap (optB86b-vdW): 1.17 eV, indirect, from a point near k = (0.34, 0.33, 0.25) to Γ. The least direct gap is 1.46 eV, at Γ. Here k is in the reciprocal axes of the conventional cell."]}, "run_times": {"this_calculation": ["VASP, optB86b-vdW single point, 2 runs (9 atoms): 37 s (4×4×4 k-mesh, spin-polarised, light settings) and 52 s (150 k-points) on 16 vCPUs (AMD EPYC).", "The learned potential PET-OMat, finite-difference Hessian to precondition DFT's relaxation (9 atoms): 12 s on 4 vCPUs (AMD EPYC).", "VASP, optB86b-vdW relaxation (9 atoms, 4×4×4 k-mesh, 4 steps): 1.8 min on 16 vCPUs (Intel Xeon).", "VASP, optB86b-vdW single point with band energies (9 atoms, 80 k-points, bands at 81 k-points): 1.8 min on 16 vCPUs (Intel Xeon).", "Together these used 82 vCPU-minutes."]}}